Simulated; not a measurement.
{"compound": "Ga(C12H22N3)(Me)2", "formula": "C14H28GaN3", "g_per_mol": 308.1, "ligands_with_charges_guessed_from_their_bond_lengths": {"C12H22N3": "CN(C)Cc1ccc(CNC(C)(C)C)[n-]1, bound by 2 N in the start", "Me": "[CH3-], bound by 1 C in the start"}, "crystal": "This packing is hypothetical. The start is the measured structure of Al(C12H22N3)(Me)2 (at 149 K, Liu et al., 2013, doi:10.1039/c3dt51133b; COD 7023289), with its Al replaced by Ga. A real crystal of the compound, if there is one, may pack or join in another way, which would probably make it less volatile. As it's used here, it's in P2_1/c and is made of molecules, with 4 C14H28GaN3 in a primitive cell.", "method": "Plane-wave PAW DFT in VASP 6.6.1, at 520 eV, without spin–orbit coupling. rev-vdW-DF2 relaxed the crystal, with its cell and in its starting symmetry unless a mode at Γ proved clearly unstable, and the free molecule. r²SCAN-D4, r²SCAN+rVV10 and, in all but the dearest crystals, PBE0-D4 are single points on those structures. The compound is taken to stay this crystal and to evaporate whole: melting, other crystal forms, the loss of a ligand and decomposition weren't calculated, so a value doesn't show that it can be sublimed. Each molecule is in a cube that keeps it over 9 Å from its images, with a dipole correction. The crystal's k-mesh is 2×2×2 for its energies, in a primitive cell of 11.2×11.3×12.8 Å, and repeats over at least 10.5 Å for its relaxation. PBE0's exact exchange is cut off at 7 Å in both phases. No larger or smaller molecule was tried in the vapour. Its vibrations weren't calculated, so it has no vapour pressure, and the crystal's stability is untested.", "known_errors": ["In a check against measurements, rev-vdW-DF2 met our marks for enthalpies and temperatures, but missed our mark for changes between like compounds. They're mostly halides, carbonyls, cyclopentadienyls and β-diketonates, with no amide or alkoxide. Some vibrations, single points and gases' shapes were redone after its first scores.", "On 69 measured crystals the enthalpy's mean error was 13% in rev-vdW-DF2, 13% in r²SCAN-D4, 19% in r²SCAN+rVV10 and 11% in PBE0-D4, with biases of +8%, +3%, +17% and +3%. Part of that is the measurements', as two of one compound differ by 13% on average, in the 39 that have several. In rev-vdW-DF2 the change between 92 like pairs was off by 14 kJ/mol (81% of its mean size), with the right sign in 40 of the 53 changes of 10 kJ/mol or more.", "On 29, the kelvins at which a measured pressure is reached were off by 8%, 12%, 8% and 12%, in that order of methods, and the pressures by a mean 1.0, 1.6, 1.0 and 1.7 powers of ten. For the 16 metal-organics, hypothetical packings included, log10 of the calculated pressure over the measured one averaged +1.2, +1.9, +0.1 and +2.4, and 9 M(acac)3's entropies of sublimation were 12 to 20% too high, which r²SCAN+rVV10's high enthalpies offset.", "Hypothetical packings were off by 24% in 25 enthalpies and 15% in 6 temperatures, in rev-vdW-DF2. The worst temperature, ZrBr4's, was off by -44%.", "A second DFT program, our DFT code, repeated 44 early crystals' static energies on the same structures. It differed by a mean 1.5% in r²SCAN+rVV10, but was always lower in rev-vdW-DF2: by 4 to 7% for compounds with carbon, and by up to 18% for halides.", "In small crystals, 680 eV (six tested) or finer grids (five) moved the static energies by 0.6% at most. Another 3 Å on the least vacuum and the mesh's least repeat (eleven) moved them by up to 0.3%, or 2% in SbI3. A larger cell for the vibrations moved six crystals' entropies by up to 1.6%, and their lowest optical modes by up to 7%, but in 39 whose first cell had forces of over 0.04 eV/Å it moved the entropy by up to 6%, and in 17 of those a low mode by 10 to 58%. ", "For a random 30 early molecules of over 35 atoms, a longer search of the gas's shapes, from another seed, gained at most 0.6 kJ/mol (0.3% of the static energy). "], "spin": {"net_unpaired_electrons": "0", "about": "No other spin of the crystal's own molecule was calculated."}, "sublimation": [{"change": "Ga(C12H22N3)(Me)2, crystal → Ga(C12H22N3)(Me)2, gas", "static_energy_kJ_per_mol": {"rev-vdW-DF2": 122.4, "r²SCAN-D4": 114.2, "r²SCAN+rVV10": 126.5, "PBE0-D4": 112.1, "range": "14.4 kJ/mol, 12% of their mean size"}, "enthalpy_at_298_K_kJ_per_mol_guessed_as_2RT_less": {"rev-vdW-DF2": 117.5, "r²SCAN-D4": 109.2, "r²SCAN+rVV10": 121.5, "PBE0-D4": 107.2, "range": "14.3 kJ/mol, 13% of their mean size"}}], "parts_of_the_first_static_energy_kJ_per_mol": {"parting_the_rigid_molecules_in_rev-vdW-DF2": 137.3, "their_relaxing_in_the_gas_in_rev-vdW-DF2": -14.8, "the_D4_term_of_r²SCAN-D4": 71.2, "the_D4_term_of_PBE0-D4": 114.7}, "in_rev-vdW-DF2": {"mean_bonds_Å": {"relaxed_crystal": {"Ga–N": 2.088, "Ga–C": 1.984}, "gas": {"Ga–N": 2.28, "Ga–C": 1.978}}, "crystal": {"density_g_per_cm3": 1.288, "short_contacts_between_molecules_Å": {"C···H": 2.25, "H···H": 2.13, "N···C": 3.26, "Ga···C": 4.27}, "space_group": "P2_1/c", "hall_symbol": "-P 2ybc", "cell_Å_and_degrees": [11.255, 11.182, 12.758, 90.0, 98.303, 90.0], "fractional_sites": "Ga 0.2795 0.1086 0.0369; N 0.2333 0.3556 0.9864; N 0.1346 0.1645 0.0881; N 0.1998 0.9344 0.0756; C 0.9797 0.2699 0.1326; C 0.9572 0.1459 0.1484; C 0.0898 0.2777 0.0957; C 0.0555 0.0843 0.1201; C 0.3346 0.4366 0.9849; C 0.1535 0.3582 0.8854; C 0.1663 0.3820 0.0745; C 0.3408 0.8691 0.2344; C 0.2091 0.7185 0.1281; C 0.3759 0.8166 0.0502; C 0.0923 0.9556 0.1295; C 0.2806 0.8347 0.1232; C 0.4232 0.1510 0.1388; C 0.2792 0.0865 0.8824; H 0.9222 0.3451 0.1460; H 0.8819 0.1067 0.1811; H 0.3061 0.5313 0.9702; H 0.3861 0.4095 0.9215; H 0.3943 0.4326 0.0613; H 0.1120 0.4481 0.8695; H 0.0803 0.2932 0.8864; H 0.2028 0.3352 0.8197; H 0.1103 0.4642 0.0596; H 0.2333 0.4004 0.1452; H 0.3903 0.9538 0.2339; H 0.4047 0.7984 0.2645; H 0.2756 0.8774 0.2905; H 0.1395 0.7276 0.1799; H 0.2700 0.6458 0.1603; H 0.1647 0.6922 0.0488; H 0.4356 0.7420 0.0795; H 0.4319 0.8969 0.0469; H 0.3339 0.7946 0.9689; H 0.0183 0.8954 0.0967; H 0.1161 0.9322 0.2138; H 0.3987 0.1668 0.2183; H 0.4594 0.2349 0.1113; H 0.4954 0.0837 0.1452; H 0.1888 0.0986 0.8375; H 0.3118 0.9967 0.8649; H 0.3392 0.1528 0.8532; H 0.1655 0.9070 0.9997"}, "gas": {"Ga(C12H22N3)(Me)2": {"search": "The learned potential OrbMol-v2 relaxed 24 shaken starts, with any groups turned, and no other isomer tried. DFT relaxed the shape that it has in the crystal's start, and the potential's lowest. They ended within 0.3 kJ/mol. It was then relaxed again from the form that DFT gave the same ligands on another metal, which lowered it by 6.5 kJ/mol.", "ligand_atoms_at_bonding_distance": "Ga has 2 C and 1 N", "dipole_D": 2.02, "structure_Å": "Ga 0.458 0.816 0.129; N -0.897 2.071 1.658; N -1.148 -0.241 0.332; N 0.670 -1.382 -1.297; C -3.291 -0.703 0.829; C -2.693 -1.869 0.264; C -2.308 0.279 0.843; C -1.371 -1.543 -0.023; C -0.681 1.533 3.010; C -0.661 3.517 1.637; C -2.268 1.731 1.189; C 2.788 -2.577 -0.819; C 1.567 -3.019 -2.971; C 2.646 -0.795 -2.572; C -0.209 -2.317 -0.557; C 1.903 -1.959 -1.907; C 2.014 0.495 1.302; C 0.384 2.083 -1.392; H -4.321 -0.595 1.164; H -3.170 -2.832 0.101; H 0.352 1.727 3.327; H -0.858 0.449 3.001; H -1.374 2.004 3.736; H -1.344 4.053 2.328; H -0.812 3.902 0.619; H 0.375 3.724 1.943; H -2.462 2.363 0.301; H -3.026 1.998 1.954; H 3.761 -2.857 -1.252; H 2.342 -3.488 -0.394; H 2.965 -1.862 -0.003; H 0.927 -2.591 -3.761; H 1.043 -3.882 -2.534; H 2.486 -3.394 -3.447; H 3.561 -1.154 -3.066; H 2.924 -0.032 -1.829; H 2.016 -0.314 -3.339; H -0.569 -3.165 -1.172; H 0.390 -2.747 0.267; H 1.862 -0.379 1.954; H 2.210 1.370 1.941; H 2.919 0.323 0.700; H -0.658 2.318 -1.657; H 0.871 1.661 -2.283; H 0.901 3.026 -1.152; H 0.109 -0.974 -2.056"}}}, "notes_on_the_results": {"doubts": ["In the gas Ga–N is over 6% from the crystal's length, so the molecule's own bonding changes as it leaves."]}, "run_times": ["r²SCAN single point on a molecule, to choose its spin, in VASP (46 atoms): 59 s on 16 vCPUs (Intel Xeon).", "rev-vdW-DF2 relaxation of a crystal and its cell in VASP (184 atoms): 1,153 s on 16 vCPUs (AMD EPYC).", "single points on a crystal, up to r²SCAN+rVV10, in VASP (184 atoms): 1,106 s on 16 vCPUs (AMD EPYC).", "single points on a crystal, up to PBE0, in VASP (184 atoms): 4,443 s on 32 vCPUs (AMD EPYC).", "rev-vdW-DF2 single point on a molecule in its crystal's shape, in VASP (46 atoms): 114 s on 16 vCPUs (AMD EPYC).", "a search of a molecule's shapes, with the learned potential OrbMol-v2 (46 atoms): 77 s on 8 vCPUs (Intel Xeon).", "rev-vdW-DF2 relaxation of a molecule in VASP, 3 runs (46 atoms): 648 to 1,196 s each on 16 vCPUs (AMD EPYC).", "single points on a molecule, up to r²SCAN+rVV10, in VASP (46 atoms): 524 s on 16 vCPUs (AMD EPYC).", "single points on a molecule, up to PBE0, in VASP (46 atoms): 762 s on 16 vCPUs (AMD EPYC)."]}